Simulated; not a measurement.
{"formula": "V2WSe2S4", "space_group": "P3m1", "property": "magnetic ground state among collinear orders", "method": {"name": "r²SCAN+rVV10", "program": "dft", "known_error": "On metals of V to Ni other than oxides and halides in our tests, it told rightly whether a magnet has a net moment or is an antiferromagnet in 82 of 96, made strong magnets' net moments 14% too large on average, and gave moments to 13 of 22 that have no magnetic order. Its competing phases and elements may have used one too. Put on one zero, their energies agreed within 0.13 meV per atom in nine of ten, but about one magnetic run in fifty ended in another state."}, "notes": ["The moments are spins alone, and a site's is that within a sphere whose radius is about 0.4 of its atom's shortest bond.", "A label such as V1 counts that element's sites, in the structure's order.", "The values with spin–orbit coupling rest on a further run, with no atom moved and the spins started along c. All the others leave it out.", "Moments that are too large can reverse the polarisation's sign, as they do in iron.", "In our tests, without rVV10, r²SCAN made most magnetic metals' net moments too large, a few by over half. A weak moment can be several times too large, and even a large one may not be real."], "caution": "Some of these results are doubtful; see the notes after them.", "values": {"magnetic_order": "ferromagnetic", "kind_of_order_is_decided_in_this_method": false, "net_moment_μB_per_formula_unit": 1.96, "magnetisation_T": 0.13, "site_moments_μB": {"V1": 0.93, "V2": 0.92, "S1": -0.07, "S2": -0.07, "S3": -0.07, "S4": -0.07}, "spin_polarisation_at_fermi_level_percent": -44, "with_spin_orbit": {"sizes_of_spin_moments_μB": {"V": 0.92}, "net_spin_moment_μB_per_formula_unit": 1.95}, "without_it_on_the_same_k_points": {"sizes_of_spin_moments_μB": {"V": 0.93}, "net_spin_moment_μB_per_formula_unit": 1.96}, "list_of_orders": [{"order": "parallel spins", "energy_meV_per_magnetic_atom": 0}, {"order": "spins opposed in none of the V1–V1 pairs at 3.22 Å, none of the V2–V2 pairs at 3.22 Å, none of the V1–V2 pairs at 6.34 Å and all at 13.36 Å", "energy_meV_per_magnetic_atom": 0.0}, {"order": "spins opposed in none of the V1–V1 pairs at 3.22 Å, none of the V2–V2 pairs at 3.22 Å, all of the V1–V2 pairs at 6.34 Å and none at 13.36 Å", "energy_meV_per_magnetic_atom": 0.2}]}, "structure": {"cell": {"a": 3.221, "c": 19.289}, "sites": [["V", "1a", 0, 0, 0], ["V", "1b", "1/3", "2/3", 0.314], ["W", "1a", 0, 0, 0.6424], ["Se", "1b", "1/3", "2/3", 0.5544], ["Se", "1b", "1/3", "2/3", 0.7303], ["S", "1a", 0, 0, 0.2378], ["S", "1a", 0, 0, 0.3902], ["S", "1b", "1/3", "2/3", 0.0762], ["S", "1b", "1/3", "2/3", 0.9238]], "relaxed_in": "r²SCAN+rVV10", "starting_structure": "a calculated one from the Alexandria database"}, "ground_state": {"method": "r²SCAN+rVV10", "program": "dft", "energy_above_hull_meV_per_atom": 76}, "notes_on_the_results": {"notes": ["By their coarse meshes of k-points, the list's energies can be several meV off.", "The polarisation is averaged over about 0.1 eV, and is negative since it favours the minority spin.", "The magnetic order is undecided, since the lowest states are too close to rank with confidence. One of them has opposed spins and no net moment, and the values are for another.", "This is the lowest state found from 12 collinear starts. The list's distances and energies, per V, are from rougher runs with fewer k-points, on the structure relaxed from parallel spins. With the two compared states relaxed and with the full k-points, the best other state (spins opposed in none of the V1–V1 pairs at 3.22 Å, none of V2–V2 at 3.22 Å, all of V1–V2 at 6.34 Å and all at 13.36 Å) lies within 0.1 meV per V of it. The list leaves out further states, from +0.2 up.", "The ground state's bands, in r²SCAN+rVV10, touch or overlap only slightly, and that functional can close a real gap."]}}